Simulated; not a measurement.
{"formula": "Sc6CS2", "space_group": "P2_1/c", "property": "Bader charges", "method": {"name": "r²SCAN, with Bader's analysis of the density", "program": "our DFT code", "known_error": "In our tests on over 100 crystals, our DFT code's and VASP's mean charges of an element differed by 0.01 e in the median, and by about 0.3 e at most, in perchlorates, where our DFT code's match a calculation with all the electrons."}, "notes": ["A Bader charge is not an oxidation state: in a salt it's usually smaller, and in an alloy it also counts how the atoms share the space.", "Our own script averages the atoms' charges, and gives any maximum of the density on a bond between two like atoms of a non-metal or metalloid to those atoms.", "Electrons between the atoms, as in an electride, count as an atom's unless the density has a maximum there."], "caution": "Some of these results are doubtful; see the notes after them.", "values": {"mean_charges_e": {"Sc": null, "C": -2.37, "S": -1.85}, "mean_basin_volumes_Å3": {"Sc": 15.5, "C": 18.3, "S": 25.8}, "electrons_outside_the_atoms_per_formula_unit": null}, "structure": {"cell": {"a": 5.953, "b": 6.445, "c": 10.041, "beta": 119.07}, "sites": [["Sc", "4e", 0.0717, 0.0377, 0.2406], ["Sc", "4e", 0.2185, 0.6943, 0.0728], ["Sc", "4e", 0.3659, 0.1867, 0.0554], ["C", "2a", 0, 0, 0], ["S", "4e", 0.3472, 0.1249, 0.788]], "relaxed_in": "r²SCAN", "starting_structure": "a calculated one from the Alexandria database"}, "ground_state": {"method": "r²SCAN", "program": "our DFT code", "energy_above_hull_meV_per_atom": 85, "magnetic_order": "ferromagnetic", "kind_of_order_is_decided_in_this_method": false}, "notes_on_the_results": {"notes": ["The density has maxima away from the nuclei, whose 0.62 electrons per formula unit belong to no atom.", "Some are so faint that a small change of the density could remove them. Sc has +1.12 e with them and about +1.01 without, so its charge is not settled.", "The basins leave out 3% of the cell, where the density is under 0.001 electrons per bohr³ or belongs to no atom.", "The remaining notes are on the crystal's structure and ground state.", "The magnetic order is undecided, since the lowest states are too close to rank with confidence. DFT often gives a metal weak moments that the real one lacks, so this one's may not be real."]}, "run_times": {"this_property": ["Our DFT code, r²SCAN single point with Bader charges (18 atoms, 280 k-points, spin-polarised): 53 s on 16 vCPUs (AMD EPYC)."]}}